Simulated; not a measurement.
{"property": "core-level binding energies and their shifts (XPS)", "surface": "Si(100)-(2×1), with one OH and one H on each dimer, and every OH on the same side of the row", "species": "What this step leaves on the surface.", "step": "Later ligand exchange, on Si(100)-(2×1), with one OH and one H on each dimer, and every OH on the same side of the row: first HfCl₄ binds at O–H and loses Cl as HCl; and in this step the grafted group loses Cl as HCl to another O–H", "equation": "O–H* + O–HfCl₃* → (O)₂HfCl₂* + HCl", "notation": "A star marks what is bound to the surface. The atoms before a grafted atom count the surface's hydrogens that its ligands have taken, and it may be bonded to more.", "molecules": ["HfCl₄, hafnium tetrachloride", "HCl, hydrogen chloride"], "structure_from": "r²SCAN+rVV10 in our DFT code relaxed it, after a search with a learned potential. In that functional the step's energy is +0.82 eV, where a negative one is downhill. That doesn't show that the step occurs, and the product may have lower forms.", "series": ["Core levels after a step on several surfaces: first HfCl₄ binds at X–H and loses Cl as HCl; and in this step the grafted group loses Cl as HCl to another X–H, changing the surface", "Core levels after a step on Si(100)-(2×1), with one OH and one H on each dimer, and every OH on the same side of the row: first MCl₄ binds at O–H and loses Cl as HCl; and in this step the grafted group loses Cl as HCl to another O–H, changing the central atom M", "Core levels after a step on Si(100)-(2×1), with one OH and one H on each dimer, and every OH on the same side of the row: first HfL₄ binds at O–H and loses L as HL; and in this step the grafted group loses L as HL to another O–H, changing the ligand L", "Core levels after a step on Si(100)-(2×1), with one OH and one H on each dimer, and every OH on the same side of the row: HfCl₄ loses one Cl after another, the first as it arrives from the gas, changing the number of ligands already lost"], "slab": "The slab was cut from the bulk crystal, with 7 atomic layers and an H-capped back. The lowest 2 layers and their H are held. The best arrangements from annealing with the learned potential PET-MAD-S were at most 0.01 eV lower in DFT. Here its cell has 56 Si, 4 O, 22 H, Hf and 2 Cl in all, on 1.18 nm², which makes 0.85 of the added species per nm². The clean face is metastable, as a rearranged form of a slab of 84 atoms lies about 0.8 eV lower in r²SCAN+rVV10.", "definition": "A binding energy is the energy that takes one electron out of that atom's core shell, with the other electrons relaxed and the nuclei held, as in the main line of an X-ray photoelectron spectrum (XPS). It counts from the clean face's vacuum level, with the substrate's own lines held where they are on the clean face, as spectra are aligned in practice. A measured spectrum counts from the sample's Fermi level, and so lies several eV lower, so it's the distances between the lines here, the substrate's included, that compare with one. A shift is this line less the other, so that a positive one is a higher binding energy. Its initial-state part is the change in the depth of the shell's Kohn–Sham level without a hole, and its final-state part is the rest, which is negative where the hole is better screened. Satellites, multiplets and vibrations are left out.", "method": "Plane-wave PAW DFT in VASP 6.6.1, in r²SCAN, HSE06 and PBEsol, all on that one structure, with a cutoff of 450 eV, real-space projectors, Gaussian smearing of 0.05 eV, a shifted 2×2 mesh, and the Coulomb kernel cut off across the vacuum. The PAW files are Si_GW, O, H, Hf_sv_GW and Cl_GW. Each energy is the difference of two self-consistent total energies, with and without the hole (ΔSCF). The hole is spherical and has no spin, and the rest of the core is frozen. The runs have no spin. The electron leaves the slab. Our own classical correction turns the thin slab, with a hole in every cell, into a thick solid with one hole. It treats the hole as a charge in a layered dielectric (after Komsa and Pasquarello, Phys. Rev. Lett. 110, 095505, 2013), whose permittivity is the slab's own answer to a field in r²SCAN. With a hole the bands' fillings are held, with few or no empty bands, so VASP's warnings of too few bands and of their order are expected. The energy is minimised until a step gains under 3 meV, or for at most 16 steps (twice, if those still gain over 30), in PBEsol from the ground state's orbitals, and then in each other functional from the last one's. That aims at the state which grows out of the ground state, though where the hole pulls an empty level down, electrons can drift into it. HSE06 took one point of that mesh, plus r²SCAN's change from there to the whole mesh. Charges are Bader's, from critic2, and count the hole's own. They're only a rough guide to a shift, since a hole makes its atom's basin swell, and the border between two atoms of one element moves easily. So a species' gain of Bader electrons overstates what the hole draws from the slab, most of all where its atom is bonded to the surface. A bond here is a distance within about 0.4 Å of the sum of two covalent radii.", "scale": "The calculation gives only differences, so each functional is made to match one measured line of each element, which no shift depends on: Hf 4f7/2 at 14.2 eV from the Fermi level in hafnium (as given by the X-Ray Data Booklet), with HSE06 made to match r²SCAN on HfCl4 gas instead; Cl 2p3/2 at 207.39 eV in HCl gas (as given by Beach, 1985); O 1s at 539.9 eV in H2O gas (as given by Ozaki et al., 2016); Si 2p3/2 at 107.1 eV in SiH4 gas (our estimate from the 107.3 eV that Ozaki et al., 2016 give for Si 2p, which we take for the doublet's centre). ", "known_errors": "Our lab check was on bare and ended faces of Si, Ge, diamond and SiC, small organic molecules on Si and Ge, and bare III–V faces. r²SCAN missed 31 measured shifts between two lines of one element in one sample by 0.12 eV on average, or 25% of their mean size (HSE06 by 0.12 eV and PBEsol by 0.14 eV), and by 0.6 at most, and had the right sign in 24 of the 25 of 0.2 eV or more. It missed 6 distances between lines of unlike elements by 0.17 eV on average, or 0.06% (HSE06 by 0.16 eV and PBEsol by 0.24 eV), and by 0.3 at most. In a change of those from one species or surface to another it missed by 0.23 eV, or 25% of the changes' mean size. That met our own marks. It had no case like this one, with such a species on this sort of substrate, so these values' errors may be larger. A transition metal's own line in a compound is less sure: r²SCAN missed 6 measured shifts of Ti, Cr, Fe and Co between gases by 0.45 eV on average, or 18% (HSE06 by 0.30 eV). The scale of Hf is set in a metallic crystal, and carries over to other materials less well. On such scales r²SCAN's binding energies of gases were off from measurements by -0.1 to +0.1 eV for Sn, -1.2 to -0.3 eV for Ti, -1.1 to -0.3 eV for Cr, +0.3 to +0.4 eV for Fe and +0.2 to +0.9 eV for Co (at most 0.3%), and no other element was tested. A distance between such a line and another element's has that error too, and shifts between like compounds should be surer. On the molecules by which we chose the PAW files, r²SCAN's shifts differed on average from those of all-electron PySCF, whose whole core relaxes, by 0.04 eV for Hf (2%; 3 molecules; 0.25 eV in the final-state part alone), 0.09 eV for Cl (3%; 7 molecules; 0.03 eV in the final-state part alone), 0.03 eV for O (2%; 8 molecules; 0.05 eV in the final-state part alone) and 0.18 eV for Si (7%; 6 molecules; 0.11 eV in the final-state part alone). In tests on a few insulators and semiconductors, a line moved by 0.03 eV on average and 0.16 at most with the holes twice as far apart, at the same coverage (21 holes, in PBEsol); by 0.03 eV on average and 0.10 at most with a thicker slab (9 holes, in PBEsol); by 0.01 eV on average and 0.08 at most with a finer k-mesh (15 holes, in PBEsol); by 0.03 eV on average and 0.13 at most with a cutoff of 600 eV and exact projectors (9 holes, in r²SCAN). No shift of a surface species from a free molecule was checked against measurements, and such a one also has the error of the face's vacuum level. The lines are for this coverage, and include the field of the species in the other cells. In three PBEsol tests outside metals, a quarter of the coverage moved a line by 0.14 to 0.37 eV, or 14 to 27% of the species' change to the vacuum level. A line also depends on its structure: bonds 0.02 Å shorter moved one molecule's Hf 4f by 0.22 eV.", "substrate": {"about": "Its own lines are of a hole on one atom near the clean slab's middle, which is only 6 Å under its outermost atoms, moved by their initial-state shifts to the mean of that element's atoms there.", "binding_energy_eV": {"Si 2p3/2": {"r²SCAN": 103.57, "HSE06": 103.68, "PBEsol": 103.71}}, "standard_deviation_of_those_atoms'_levels_in_r²SCAN_eV": {"Si": 0.15}, "electronic_permittivity_in_the_slab's_middle_in_r²SCAN": 11.2, "change_of_the_vacuum_level_from_the_clean_face's_in_r²SCAN_eV": 0.57}, "lines": [{"line": "Hf 4f7/2", "atom": "Hf1", "which_is": "Hf in Cl2Hf, bonded to 2 Cl, and to 2 O of the surface", "atoms_like_it_with_itself": 1, "bond_lengths_ang": {"Cl": [2.33, 2.33], "surface O": [1.92, 1.92]}, "height_over_the_clean_face's_outermost_heavy_atom_ang": 1.1, "doubt": "Its energy was slow to settle, probably as electrons drifted into a level that the hole pulls down. So every functional's value may include some or all of that transfer, and a measured line may be split, or lie higher. ", "binding_energy_eV": {"r²SCAN": 21.52, "HSE06": 21.55, "PBEsol": 21.14}, "shifts": [{"from": "free HfCl4's Hf bonded to 4 Cl", "eV": {"r²SCAN": -2.75, "HSE06": -2.72, "PBEsol": -2.74}, "initial-state_part_in_r²SCAN_eV": -1.31, "final-state_part_in_r²SCAN_eV": -1.44}], "in_r²SCAN": {"bader_charge_without_and_with_the_hole_e": [2.44, 2.48], "species'_gain_of_bader_electrons_with_the_hole": 0.53, "correction_for_the_hole's_images_already_included_eV": 2.93}}, {"line": "Cl 2p3/2", "atom": "Cl2", "which_is": "Cl in Cl2Hf, bonded to Hf", "atoms_like_it_with_itself": 2, "bond_lengths_ang": {"Hf": [2.33]}, "height_over_the_clean_face's_outermost_heavy_atom_ang": 2.8, "binding_energy_eV": {"r²SCAN": 204.02, "HSE06": 204.08, "PBEsol": 204.0}, "shifts": [{"from": "free HfCl4's Cl bonded to Hf", "eV": {"r²SCAN": -2.1, "HSE06": -2.07, "PBEsol": -2.14}, "initial-state_part_in_r²SCAN_eV": -0.99, "final-state_part_in_r²SCAN_eV": -1.11}], "in_r²SCAN": {"bader_charge_without_and_with_the_hole_e": [-0.62, 0.11], "species'_gain_of_bader_electrons_with_the_hole": 0.24, "correction_for_the_hole's_images_already_included_eV": 3.28}}, {"line": "O 1s", "atom": "O3", "which_is": "surface O bonded to Si, and to Hf of the species", "atoms_like_it_with_itself": 2, "bond_lengths_ang": {"Si": [1.67], "species Hf": [1.92]}, "height_over_the_clean_face's_outermost_heavy_atom_ang": 0.0, "binding_energy_eV": {"r²SCAN": 535.68, "HSE06": 535.67, "PBEsol": 535.73}, "in_r²SCAN": {"bader_charge_without_and_with_the_hole_e": [-1.42, -0.84], "correction_for_the_hole's_images_already_included_eV": 2.78}}], "agreement_of_the_functionals": {"shifts_whose_sign_they_agree_on": 2, "shifts_whose_sign_they_disagree_on": 0, "their_mean_span": "0.05 eV, or 2% of the shifts' mean size"}, "clean_face's_top_atoms'_binding_energies_in_r²SCAN_eV": ["O bonded to H and Si, 0.0 Å deep: 536.60"], "structure": {"about": "In Å, with z along the outward normal. The atoms with lines are numbered, and the rest of the species and the slab's nearest atoms follow.", "cell_ang": [[10.872, 0.0, 0.0], [0.0, 10.872, 0.0], [0.0, 0.0, 24.0]], "atoms": ["Hf1 0.00 0.00 0.00", "Cl2 1.07 -1.11 1.75", "O3 1.31 0.84 -1.12", "Cl -1.58 1.56 0.71", "Si 1.95 0.68 -2.65", "O -0.85 -1.31 -1.12", "H -4.08 1.37 -1.22", "H -1.36 4.10 -1.23", "Si 0.23 -0.21 -3.99", "Si -0.66 -1.94 -2.65", "Si 3.71 -0.98 -2.64", "H 4.04 -1.36 -1.23", "Si 2.90 2.54 -3.77"]}, "run_times": ["the ground state of a slab in VASP, in PBEsol and then r²SCAN, with its answer to a field (85 atoms): 449 s on 16 vCPUs (AMD EPYC).", "the ground state of a slab in VASP, in PBEsol and then r²SCAN and then HSE06 (85 atoms): 581 s on 16 vCPUs (AMD EPYC).", "a core hole of a slab in VASP, in PBEsol and then r²SCAN, 3 runs (85 atoms): 331 to 418 s each on 16 vCPUs (AMD EPYC).", "a core hole of a slab in VASP, in PBEsol and then r²SCAN and then HSE06, 3 runs (85 atoms): 500 to 551 s each on 16 vCPUs (AMD EPYC)."]}